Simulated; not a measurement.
{"formula": "CuZrS3", "space_group": "P2_1/m", "property": "orbital make-up of the electronic states", "method": {"name": "r²SCAN, with Löwdin's projections of the states", "program": "our DFT code", "known_error": "In our tests on 61 crystals, our DFT code and VASP agreed within 0.05 eV on a centre and 1 point on a share nine times in ten, but another choice of orbitals often changes a share by 10 to 60% of itself, and typically moves a centre by 0.1 eV, or by 0.3 for an early metal's d and 0.7 for a metal's p."}, "notes": ["Our DFT code projects the states on free atoms' orbitals, made orthogonal by Löwdin's method, and our own script averages over energy, so counts and shares are approximate.", "A shell's centre is the mean energy of the middle 80% of its filled states, over all its element's atoms, and its marks are the means around their 10% and 90% points. Its count includes its share of the bonds, so a formally empty shell has one too.", "Energies are from the valence-band top, and states are counted down to −12 eV, or −17 for Zr 4d and S 3p. A shell may have gaps between its marks, so its centre is a mean and needn't be a level. Weight in a distant band can pull a mark far out, and the centre too.", "The shares of the highest filled and the lowest empty state are means over any states that are degenerate with them. Those within 0.3 eV can differ, since a flatter band nearby can outweigh that state.", "The rest of the states lies in shells that aren't named, such as most elements' outer s, or in no orbital, as between the atoms. Most metals' empty p shells aren't projected on, so their neighbours' counts and shares take in part of that weight.", "The remaining notes are on the crystal's structure and ground state.", "r²SCAN can choose the wrong magnetic order, or give one to a crystal that really has none."], "caution": "The crystal's structure or ground state is in some doubt; see the notes after the results.", "values": {"filled_shells": {"Cu 3d": {"electrons_per_atom": 9.5, "centre_eV": -2.84, "lower_mark_eV": -4.5, "upper_mark_eV": -1.5}, "Zr 4d": {"electrons_per_atom": 2.6, "centre_eV": null, "lower_mark_eV": null, "upper_mark_eV": -1.0}, "S 3p": {"electrons_per_atom": 4.7, "centre_eV": -3.24, "lower_mark_eV": -5.6, "upper_mark_eV": -0.9}}, "shares_within_0.3_eV_of_the_valence_band_top_percent": {"S 3p": 67, "Cu 3d": 18, "Zr 4d": 9, "the rest": 6}, "shares_within_0.3_eV_of_the_conduction_band_bottom_percent": {"S 3p": 45, "Cu 3d": 32, "Zr 4d": 15, "the rest": 8}, "shares_of_the_highest_filled_state_percent": {"S 3p": 69, "Cu 3d": 15, "Zr 4d": 11, "the rest": 5}, "shares_of_the_lowest_empty_state_percent": {"S 3p": 35, "Cu 3d": 34, "Zr 4d": 23, "the rest": 8}}, "structure": {"cell": {"a": 3.619, "b": 8.04, "c": 6.127, "beta": 98.81}, "sites": [["Cu", "2a", 0, 0, 0], ["Zr", "2e", 0.2576, 0.25, 0.5089], ["S", "2e", 0.8547, 0.25, 0.8287], ["S", "4f", 0.2969, 0.5587, 0.6938]], "relaxed_in": "r²SCAN", "starting_structure": "a calculated one from the Alexandria database"}, "ground_state": {"method": "r²SCAN", "program": "our DFT code", "energy_above_hull_meV_per_atom": 83, "magnetic_order": "antiferromagnetic"}, "notes_on_the_results": {"notes": ["Part of Zr 4d lies far down, among the s bands, which pull its lower mark down to −10.7 eV, and can pull its centre too, which comes out at −3.66 eV, so neither is given as a value.", "The remaining notes are on the crystal's structure and ground state.", "Calculated moments can open a gap as narrow as this crystal's in one that is really a metal, as r²SCAN's do in TaSe₂, though a real gap may also be wider."]}, "run_times": {"this_property": ["Our DFT code, r²SCAN single point with density of states (20 atoms, 96 k-points, 560-point k-mesh for the density of states, spin-polarised): 1.7 min on 16 vCPUs (AMD EPYC)."]}}